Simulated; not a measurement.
{"series": "Guests making the same hops into vacancies of amorphous Ir₄₅Ta₅₅: hop 3, between sites of Ir", "what_changes": "the guest", "about": "These values are gathered from the members' own records, and the series may have further members that aren't given here. A pair of members is compared in the methods that have both. The methods disagree on it if two put it in opposite orders, each by more than any stated margin, and it's otherwise too close to tell if one is within that margin. Signs are counted likewise. A percentage is null where the mean size is within the margin. Agreement between methods doesn't show that they're right.", "quantities": [{"quantity": "the energy of putting the guest on that site, against both elements, in eV", "methods_and_checks": ["Plane-wave PAW DFT, on paths that a learned potential proposed, in cells of 100 to 120 atoms that learned potentials quenched. The other methods are single points on them, and PBEsol's and RPBE's are scaled to their own volumes. This missed its check. In 14 cases in glasses of metals alone, changes between guests in the main method's mean activation over the host's own atom were set against those in measured activation energies of diffusion (Hahn et al., 1987; Dörner and Mehrer, 1991; Sharma et al., 1994; Faupel et al., 2003). They were off by a mean of 0.28 eV, or 99% of their measured size, and 3 of the 6 over 0.3 eV had the right sign. No barrier, binding, substitution energy or vacancy's energy was checked by itself. Sites differ, and one guest's barriers in one host scatter by a median 60% of their mean."], "members": [{"member": "Li", "r²SCAN": 1.17, "PBEsol": 1.13, "RPBE": 1.08}, {"member": "Be", "r²SCAN": 0.82, "PBEsol": 0.75, "RPBE": 0.74}, {"member": "Na", "r²SCAN": 3.38, "PBEsol": 3.42, "RPBE": 3.42}, {"member": "Mg", "r²SCAN": 1.29, "PBEsol": 1.26, "RPBE": 1.24}, {"member": "Al", "r²SCAN": 0.12, "PBEsol": 0.1, "RPBE": 0.12}, {"member": "Si", "r²SCAN": 0.48, "PBEsol": 0.19, "RPBE": 0.43}, {"member": "P", "r²SCAN": 0.38, "PBEsol": 0.13, "RPBE": 0.36}, {"member": "K", "r²SCAN": 7.03, "PBEsol": 6.71, "RPBE": 7.02}, {"member": "Ti", "r²SCAN": 0.5, "PBEsol": 0.35, "RPBE": 0.45}, {"member": "V", "r²SCAN": 0.79, "PBEsol": 0.7, "RPBE": 0.74}, {"member": "Cr"}, {"member": "Mn"}, {"member": "Fe"}, {"member": "Co"}, {"member": "Ni"}, {"member": "Zn", "r²SCAN": 0.88, "PBEsol": 0.81, "RPBE": 0.89}, {"member": "Ga", "r²SCAN": 0.61, "PBEsol": 0.5, "RPBE": 0.65}, {"member": "Ge", "r²SCAN": 1.08, "PBEsol": 0.77, "RPBE": 1.01}, {"member": "Y", "r²SCAN": 2.9, "PBEsol": 2.55, "RPBE": 2.65}, {"member": "Zr", "r²SCAN": 1.47, "PBEsol": 1.21, "RPBE": 1.28}, {"member": "Nb", "r²SCAN": 1.23, "PBEsol": 1.04, "RPBE": 1.09}, {"member": "Mo", "r²SCAN": 1.25, "PBEsol": 1.06, "RPBE": 1.11}, {"member": "Ru", "r²SCAN": 0.43, "PBEsol": 0.4, "RPBE": 0.4}, {"member": "Rh", "r²SCAN": 0.13, "PBEsol": 0.07, "RPBE": 0.1}, {"member": "Pd", "r²SCAN": 0.64, "PBEsol": 0.44, "RPBE": 0.55}, {"member": "Ag", "r²SCAN": 2.09, "PBEsol": 1.81, "RPBE": 1.98}, {"member": "In", "r²SCAN": 1.85, "PBEsol": 1.76, "RPBE": 1.97}, {"member": "Sn", "r²SCAN": 1.77, "PBEsol": 1.63, "RPBE": 1.78}, {"member": "Sb", "r²SCAN": 2.2, "PBEsol": 1.91, "RPBE": 2.12}, {"member": "La", "r²SCAN": 4.78, "PBEsol": 4.33, "RPBE": 4.45}, {"member": "Hf", "r²SCAN": 1.18, "PBEsol": 0.99, "RPBE": 1.09}, {"member": "Ta", "r²SCAN": 1.16, "PBEsol": 0.98, "RPBE": 1.03}, {"member": "W", "r²SCAN": 1.5, "PBEsol": 1.28, "RPBE": 1.33}, {"member": "Re", "r²SCAN": 0.88, "PBEsol": 0.82, "RPBE": 0.84}, {"member": "Pt", "r²SCAN": 0.04, "PBEsol": -0.02, "RPBE": 0.03}, {"member": "Au", "r²SCAN": 1.41, "PBEsol": 1.19, "RPBE": 1.32}, {"member": "Bi", "r²SCAN": 3.75, "PBEsol": 3.37, "RPBE": 3.59}]}, {"quantity": "the guest's binding to the vacancy, positive where they attract, in eV", "methods_and_checks": ["Plane-wave PAW DFT, on paths that a learned potential proposed, in cells of 100 to 120 atoms that learned potentials quenched. The other methods are single points on them, and PBEsol's and RPBE's are scaled to their own volumes. This missed its check. In 14 cases in glasses of metals alone, changes between guests in the main method's mean activation over the host's own atom were set against those in measured activation energies of diffusion (Hahn et al., 1987; Dörner and Mehrer, 1991; Sharma et al., 1994; Faupel et al., 2003). They were off by a mean of 0.28 eV, or 99% of their measured size, and 3 of the 6 over 0.3 eV had the right sign. No barrier, binding, substitution energy or vacancy's energy was checked by itself. Sites differ, and one guest's barriers in one host scatter by a median 60% of their mean."], "members": [{"member": "Li", "r²SCAN": -0.4, "PBEsol": -0.43, "RPBE": -0.34}, {"member": "Be", "r²SCAN": -0.18, "PBEsol": -0.19, "RPBE": -0.14}, {"member": "Na", "r²SCAN": -0.22, "PBEsol": -0.22, "RPBE": -0.14}, {"member": "Mg", "r²SCAN": -0.49, "PBEsol": -0.52, "RPBE": -0.44}, {"member": "Al", "r²SCAN": -0.39, "PBEsol": -0.39, "RPBE": -0.32}, {"member": "Si", "r²SCAN": 0.13, "PBEsol": 0.1, "RPBE": 0.18}, {"member": "P", "r²SCAN": 0.3, "PBEsol": 0.14, "RPBE": 0.27}, {"member": "K", "note": "The guest's places with and without the vacancy are 1.3 Å apart, so the difference between two sites might count as binding."}, {"member": "Ti", "note": "The vacancy didn't stay open beside this guest."}, {"member": "V", "r²SCAN": -0.39, "PBEsol": -0.45, "RPBE": -0.36}, {"member": "Cr"}, {"member": "Mn"}, {"member": "Fe"}, {"member": "Co"}, {"member": "Ni"}, {"member": "Zn", "r²SCAN": -0.29, "PBEsol": -0.25, "RPBE": -0.24}, {"member": "Ga", "r²SCAN": -0.12, "PBEsol": -0.16, "RPBE": -0.08}, {"member": "Ge", "r²SCAN": 0.23, "PBEsol": 0.14, "RPBE": 0.23}, {"member": "Y", "note": "The guest's places with and without the vacancy are 1.4 Å apart, so the difference between two sites might count as binding."}, {"member": "Zr", "note": "The vacancy didn't stay open beside this guest."}, {"member": "Nb", "note": "The vacancy didn't stay open beside this guest."}, {"member": "Mo", "r²SCAN": -0.18, "PBEsol": -0.2, "RPBE": -0.17}, {"member": "Ru", "r²SCAN": -0.1, "PBEsol": -0.08, "RPBE": -0.08}, {"member": "Rh", "r²SCAN": -0.12, "PBEsol": -0.1, "RPBE": -0.1}, {"member": "Pd", "r²SCAN": -0.08, "PBEsol": -0.1, "RPBE": -0.08}, {"member": "Ag", "r²SCAN": -0.06, "PBEsol": -0.08, "RPBE": -0.04}, {"member": "In", "r²SCAN": -0.06, "PBEsol": -0.08, "RPBE": -0.03}, {"member": "Sn", "r²SCAN": 0.11, "PBEsol": 0.07, "RPBE": 0.16}, {"member": "Sb", "r²SCAN": 0.46, "PBEsol": 0.37, "RPBE": 0.47}, {"member": "La", "note": "The guest's places with and without the vacancy are 1.2 Å apart, so the difference between two sites might count as binding."}, {"member": "Hf", "note": "The vacancy didn't stay open beside this guest."}, {"member": "Ta", "note": "The vacancy didn't stay open beside this guest."}, {"member": "W", "r²SCAN": -0.16, "PBEsol": -0.18, "RPBE": -0.15}, {"member": "Re", "r²SCAN": -0.02, "PBEsol": -0.04, "RPBE": -0.02}, {"member": "Pt", "r²SCAN": 0.07, "PBEsol": 0.02, "RPBE": 0.05}, {"member": "Au", "r²SCAN": 0.17, "PBEsol": 0.11, "RPBE": 0.16}, {"member": "Bi", "note": "The pair falls from its start with hardly any barrier, so that is no resting place."}]}, {"quantity": "the hop's barrier, in eV", "methods_and_checks": ["Plane-wave PAW DFT, on paths that a learned potential proposed, in cells of 100 to 120 atoms that learned potentials quenched. The other methods are single points on them, and PBEsol's and RPBE's are scaled to their own volumes. This missed its check. In 14 cases in glasses of metals alone, changes between guests in the main method's mean activation over the host's own atom were set against those in measured activation energies of diffusion (Hahn et al., 1987; Dörner and Mehrer, 1991; Sharma et al., 1994; Faupel et al., 2003). They were off by a mean of 0.28 eV, or 99% of their measured size, and 3 of the 6 over 0.3 eV had the right sign. No barrier, binding, substitution energy or vacancy's energy was checked by itself. Sites differ, and one guest's barriers in one host scatter by a median 60% of their mean."], "members": [{"member": "Li", "r²SCAN": 1.08, "PBEsol": 1.08, "RPBE": 0.99}, {"member": "Be", "r²SCAN": 1.59, "PBEsol": 1.69, "RPBE": 1.5}, {"member": "Na", "note": "From both sites the guest relaxed to within 1 Å of one place, so it makes no hop between them."}, {"member": "Mg", "r²SCAN": 0.88, "PBEsol": 0.88, "RPBE": 0.75}, {"member": "Al", "PBEsol": 1.3, "RPBE": 1.21}, {"member": "Si", "r²SCAN": 1.05, "PBEsol": 1.2, "RPBE": 0.98}, {"member": "P", "r²SCAN": 0.11, "PBEsol": 0.13, "RPBE": 0.11}, {"member": "K", "note": "From both sites the guest relaxed to within 1 Å of one place, so it makes no hop between them."}, {"member": "Ti", "note": "Beside this guest, a host atom (Ta) moved into the vacancy, so the guest doesn't make this hop."}, {"member": "V", "r²SCAN": 1.27, "PBEsol": 1.45, "RPBE": 1.25}, {"member": "Cr"}, {"member": "Mn"}, {"member": "Fe"}, {"member": "Co"}, {"member": "Ni"}, {"member": "Zn", "r²SCAN": 1.1, "PBEsol": 1.14, "RPBE": 0.93}, {"member": "Ga", "r²SCAN": 1.04, "PBEsol": 1.06, "RPBE": 0.9}, {"member": "Ge", "r²SCAN": 0.71, "PBEsol": 0.77, "RPBE": 0.63}, {"member": "Y", "note": "From both sites the guest relaxed to within 1 Å of one place, so it makes no hop between them."}, {"member": "Zr", "note": "Beside this guest, a host atom (Ta) moved into the vacancy, so the guest doesn't make this hop."}, {"member": "Nb", "note": "Beside this guest, a host atom (Ta) moved into the vacancy, so the guest doesn't make this hop."}, {"member": "Mo", "r²SCAN": 1.12, "PBEsol": 1.26, "RPBE": 1.06}, {"member": "Ru", "r²SCAN": 1.26, "PBEsol": 1.41, "RPBE": 1.16}, {"member": "Rh", "r²SCAN": 1.17, "PBEsol": 1.31, "RPBE": 1.06}, {"member": "Pd", "r²SCAN": 1.11, "PBEsol": 1.24, "RPBE": 0.98}, {"member": "Ag", "r²SCAN": 0.94, "PBEsol": 1.06, "RPBE": 0.79}, {"member": "In", "r²SCAN": 0.49, "PBEsol": 0.56, "RPBE": 0.39}, {"member": "Sn", "r²SCAN": 0.43, "PBEsol": 0.46, "RPBE": 0.37}, {"member": "Sb", "r²SCAN": 0.32, "PBEsol": 0.32, "RPBE": 0.26}, {"member": "La", "note": "From both sites the guest relaxed to within 1 Å of one place, so it makes no hop between them."}, {"member": "Hf", "note": "Beside this guest, a host atom (Ta) moved into the vacancy, so the guest doesn't make this hop."}, {"member": "Ta", "note": "Beside this guest, a host atom (Ta) moved into the vacancy, so the guest doesn't make this hop."}, {"member": "W", "r²SCAN": 1.37, "PBEsol": 1.52, "RPBE": 1.28}, {"member": "Re", "r²SCAN": 1.39, "PBEsol": 1.44, "RPBE": 1.26}, {"member": "Ir", "r²SCAN": 1.31, "PBEsol": 1.44, "RPBE": 1.19}, {"member": "Pt", "r²SCAN": 1.19, "PBEsol": 1.29, "RPBE": 1.05}, {"member": "Au", "r²SCAN": 1.0, "PBEsol": 1.12, "RPBE": 0.87}, {"member": "Bi", "note": "The guest hardly rests at its start, as its path rises by under 0.05 eV, on the band or in the single points."}]}, {"quantity": "the energy of forming the vacancy beside the guest and making the hop, over that for the host's own atom, in eV", "methods_and_checks": ["Plane-wave PAW DFT, on paths that a learned potential proposed, in cells of 100 to 120 atoms that learned potentials quenched. The other methods are single points on them, and PBEsol's and RPBE's are scaled to their own volumes. This missed its check. In 14 cases in glasses of metals alone, changes between guests in the main method's mean activation over the host's own atom were set against those in measured activation energies of diffusion (Hahn et al., 1987; Dörner and Mehrer, 1991; Sharma et al., 1994; Faupel et al., 2003). They were off by a mean of 0.28 eV, or 99% of their measured size, and 3 of the 6 over 0.3 eV had the right sign. No barrier, binding, substitution energy or vacancy's energy was checked by itself. Sites differ, and one guest's barriers in one host scatter by a median 60% of their mean."], "members": [{"member": "Li", "r²SCAN": 0.17, "PBEsol": 0.07, "RPBE": 0.15}, {"member": "Be", "r²SCAN": 0.46, "PBEsol": 0.43, "RPBE": 0.46}, {"member": "Na", "note": "From both sites the guest relaxed to within 1 Å of one place, so it makes no hop between them."}, {"member": "Mg", "r²SCAN": 0.05, "PBEsol": -0.04, "RPBE": 0.0}, {"member": "Al", "PBEsol": 0.25, "RPBE": 0.34}, {"member": "Si", "r²SCAN": -0.39, "PBEsol": -0.35, "RPBE": -0.39}, {"member": "P", "r²SCAN": -1.51, "PBEsol": -1.46}, {"member": "K", "note": "From both sites the guest relaxed to within 1 Å of one place, so it makes no hop between them."}, {"member": "Ti", "note": "Beside this guest, a host atom (Ta) moved into the vacancy, so the guest doesn't make this hop."}, {"member": "V", "r²SCAN": 0.34, "PBEsol": 0.46}, {"member": "Cr"}, {"member": "Mn"}, {"member": "Fe"}, {"member": "Co"}, {"member": "Ni"}, {"member": "Zn", "r²SCAN": 0.07, "PBEsol": -0.05, "RPBE": -0.02}, {"member": "Ga", "r²SCAN": -0.15, "PBEsol": -0.23, "RPBE": -0.21}, {"member": "Ge", "r²SCAN": -0.83, "PBEsol": -0.81, "RPBE": -0.78}, {"member": "Y", "note": "From both sites the guest relaxed to within 1 Å of one place, so it makes no hop between them."}, {"member": "Zr", "note": "Beside this guest, a host atom (Ta) moved into the vacancy, so the guest doesn't make this hop."}, {"member": "Nb", "note": "Beside this guest, a host atom (Ta) moved into the vacancy, so the guest doesn't make this hop."}, {"member": "Mo", "r²SCAN": -0.02, "PBEsol": 0.01, "RPBE": 0.04}, {"member": "Ru", "r²SCAN": 0.04, "PBEsol": 0.05, "RPBE": 0.06}, {"member": "Rh", "r²SCAN": -0.03, "PBEsol": -0.03, "RPBE": -0.02}, {"member": "Pd", "r²SCAN": -0.12, "PBEsol": -0.1, "RPBE": -0.13}, {"member": "Ag", "r²SCAN": -0.32, "PBEsol": -0.3, "RPBE": -0.36}, {"member": "In", "r²SCAN": -0.76, "PBEsol": -0.81, "RPBE": -0.77}, {"member": "Sn", "r²SCAN": -0.99, "PBEsol": -1.05, "RPBE": -0.98}, {"member": "Sb", "r²SCAN": -1.45, "PBEsol": -1.49, "RPBE": -1.4}, {"member": "La", "note": "From both sites the guest relaxed to within 1 Å of one place, so it makes no hop between them."}, {"member": "Hf", "note": "Beside this guest, a host atom (Ta) moved into the vacancy, so the guest doesn't make this hop."}, {"member": "Ta", "note": "Beside this guest, a host atom (Ta) moved into the vacancy, so the guest doesn't make this hop."}, {"member": "W", "r²SCAN": 0.22, "PBEsol": 0.26, "RPBE": 0.25}, {"member": "Re", "r²SCAN": 0.09, "PBEsol": 0.04, "RPBE": 0.09}, {"member": "Pt", "r²SCAN": -0.19, "PBEsol": -0.18, "RPBE": -0.19}, {"member": "Au", "r²SCAN": -0.48, "PBEsol": -0.44, "RPBE": -0.48}, {"member": "Bi", "note": "The guest hardly rests at its start, as its path rises by under 0.05 eV, on the band or in the single points."}]}]}